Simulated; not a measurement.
{"formula": "Fr2LiAcCl6", "space_group": "Fm-3m", "property": "relaxed structure and formation energy", "method": {"name": "r²SCAN+rVV10", "program": "dft", "known_error": "On compounds with a large volume per atom in our tests, it missed measured formation enthalpies by 0.06 eV per atom and volumes by 1.7% on average."}, "notes": ["A learned potential took the relaxation's first steps, and DFT finished it. No distortion of lower symmetry was looked for, except any that an order of spins or orbitals brings, so the crystal may be unstable against one.", "The values with spin–orbit coupling rest on a further run, with no atom moved. All the others leave it out.", "The hull is built from a list of measured and predicted phases of these elements, in the same method. Most of those were relaxed by a learned potential and then loosely by DFT, which in a few left the potential's cell as it was.", "The formation energy is relative to bcc Fr (a calculated form, as the solid has never been made), bcc Li, fcc Ac and Cl₂ molecules.", "Our list of phases has no other structure of this formula, so none was compared.", "Nearly all the compounds of Fr from which the hull is built are copies of like elements' compounds, so a missing competing phase is likelier than usual.", "The gap of a halide in r²SCAN+rVV10 is typically 25 to 35% too narrow, by our tests."], "values": {"formation_energy_eV_per_atom": -2.507, "energy_above_hull_meV_per_atom": 27, "band_gap_eV": 5.71, "gap_is_direct": true, "least_direct_gap_eV": 5.71, "density_g_per_cm3": 4.68, "volume_Å3_per_atom": 31.69, "magnetic_order": "none", "formation_energy_with_spin_orbit_eV_per_atom": -2.505, "band_gap_with_spin_orbit_eV": 5.7, "least_direct_gap_with_spin_orbit_eV": 5.7, "dimensions_of_bonding": 3, "is_polar": false, "nearest_neighbours_Å": {"Li–Cl": 2.56, "Ac–Cl": 2.85, "Fr–Cl": 3.83}, "neighbours": {"Fr": "12 Cl at 3.83 Å [FrCl₁₂ cuboctahedron]", "Li": "6 Cl at 2.56 Å [LiCl₆ octahedron]", "Ac": "6 Cl at 2.85 Å [AcCl₆ octahedron]", "Cl": "1 Li at 2.56 Å, 1 Ac at 2.85 Å and 4 Fr at 3.83 Å"}, "lowest_mixture_of_other_formulas": [{"formula": "Fr2AcCl5", "space_group": "Pnma", "share_of_atoms": 0.8, "formation_energy_eV_per_atom": -2.635, "structure_is_by_analogy": true}, {"formula": "LiCl", "space_group": "Fm-3m", "share_of_atoms": 0.2, "formation_energy_eV_per_atom": -2.126, "structure_is_from": "the Materials Project"}], "energy_above_that_mixture_meV_per_atom": 27}, "structure": {"cell": {"a": 10.822}, "sites": [["Fr", "8c", 0.25, 0.25, 0.25], ["Li", "4a", 0, 0, 0], ["Ac", "4b", 0.5, 0.5, 0.5], ["Cl", "24e", 0.2369, 0, 0]], "relaxed_in": "r²SCAN+rVV10", "before_relaxation": {"source": "a guess, made by putting other elements into another crystal's structure, with its cell estimated from like compounds, by learned potentials and a fit to DFT's volumes", "space_group": "Fm-3m", "cell": {"a": 10.942}, "sites": [["Fr", "8c", 0.25, 0.25, 0.25], ["Li", "4a", 0, 0, 0], ["Ac", "4b", 0.5, 0.5, 0.5], ["Cl", "24e", 0.2369, 0, 0]]}}, "notes_on_the_results": {"notes": ["Through its 6 Cl, Li shares corners with 6 Ac. Through its 6 Cl, Ac shares corners with 6 Li. That count leaves out Fr.", "The relaxed crystal is itself among the listed phases, one built by analogy with a form of Cs₂LiSmCl₆.", "Francium and actinium have no stable isotopes, so this crystal is radioactive.", "No moments survive from a start with parallel spins.", "The band gap is direct, at Γ."]}, "run_times": {"relaxation_and_ground_state": ["The learned potential PET-MAD, first guess at the structure, which DFT may not use (10 atoms): 12 s on 4 vCPUs (AMD EPYC).", "r²SCAN+rVV10 single point, 3 runs (10 atoms): from 21 s (3×3×3 k-mesh) to 48 s (3×3×3 k-mesh, spin-polarised) on 4 vCPUs (Intel Xeon), summing to 95 s.", "r²SCAN+rVV10 relaxation (10 atoms, 3×3×3 k-mesh, 4 steps): 63 s on 4 vCPUs (Intel Xeon).", "r²SCAN+rVV10 single point with band energies, 2 runs (10 atoms, 3×3×3 k-mesh): 22 s (bands at 2 k-points) and 33 s (bands at 20 k-points) on 4 vCPUs (Intel Xeon).", "r²SCAN+rVV10+SOC single point with band energies (10 atoms, 3×3×3 k-mesh, bands at 6 k-points): 23 s on 16 vCPUs (Intel Xeon).", "Together these used 21 vCPU-minutes."]}}